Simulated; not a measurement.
{"formula": "BaSrMnO4", "space_group": "I4mm", "property": "electronic permittivity and Born charges", "method": {"name": "HSE06 perturbation theory, with the ions held, on the structure from r²SCAN+U (U = 1.7 eV on Mn), in its magnetic order and averaged over that order's domains", "program": "dft", "known_error": "In our tests of HSE06 on 15 magnetic insulators, beside four in which it gave no value or didn't finish, the electronic permittivity was typically 6% from the measured one, and no crystal's mean error was much over 10%, except in two compounds of Eu, whose values were 20 and 51% too high."}, "notes": ["The indices and the reflectance, at normal incidence, hold well below the gap and above the vibrations, and the polarisability is by Clausius and Mossotti's relation. A single permittivity is a mean over directions, and the single index and the reflectance follow from the mean electronic permittivity. The principal indices are listed lowest first, and the birefringence is their spread.", "Tensors have x along a and y in the plane of a and b, and a Born tensor is that of the atom at its site's listed position, with a row for each direction of the field. An element's sites are numbered in the structure's order.", "The structure's stability wasn't tested in HSE06.", "The remaining notes are on the crystal's structure and ground state.", "In our tests on oxides, the gap in r²SCAN with a U missed measured ones by 0.5 eV on average, and was about as often too wide as too narrow.", "r²SCAN+U can choose the wrong magnetic order, or give one to a crystal that really has none."], "caution": "Some of these results are doubtful; see the notes after them.", "structure": {"cell": {"a": 3.863, "c": 12.923}, "sites": [["Ba", "2a", 0, 0, 0], ["Sr", "2a", 0, 0, 0.2868], ["Mn", "2a", 0, 0, 0.6491], ["O", "2a", 0, 0, 0.4978], ["O", "2a", 0, 0, 0.7974], ["O", "4b", 0, 0.5, 0.1526]], "relaxed_in": "r²SCAN+U (U = 1.7 eV on Mn)", "starting_structure": "a calculated one from the Alexandria database"}, "values": {"electronic_permittivity": 5.23, "refractive_index": 2.29, "principal_refractive_indices": [2.203, 2.327, 2.327], "birefringence": 0.123, "reflectance_below_the_gap": 0.153, "electronic_polarisability_Å3_per_formula_unit": 13.5, "electronic_permittivity_tensor": [[5.41, 0, 0], [0, 5.41, 0], [0, 0, 4.86]], "born_charges_e": [{"site": "Ba", "mean": 2.75, "tensor": [[2.7, 0, 0], [0, 2.7, 0], [0, 0, 2.85]]}, {"site": "Sr", "mean": 2.51, "tensor": [[2.46, 0, 0], [0, 2.46, 0], [0, 0, 2.62]]}, {"site": "Mn", "mean": 5.65, "tensor": [[6.55, 0, 0], [0, 6.55, 0], [0, 0, 3.85]]}, {"site": "O1", "mean": -2.56, "tensor": [[-2.14, 0, 0], [0, -2.14, 0], [0, 0, -3.41]]}, {"site": "O2", "mean": -2.42, "tensor": [[-1.82, 0, 0], [0, -1.82, 0], [0, 0, -3.61]]}, {"site": "O3", "mean": -2.97, "tensor": [[-5.95, 0, 0], [0, -1.8, 0], [0, 0, -1.15]]}]}, "ground_state": {"method": "r²SCAN+U", "program": "dft", "energy_above_hull_meV_per_atom": 42, "magnetic_order": "antiferromagnetic"}, "notes_on_the_results": {"notes": ["Where the gap without exact exchange is narrow or closed, as it is here, HSE06's electronic permittivity can be far off."]}, "run_times": {"this_property": ["HSE06 single point (14 atoms, 48 k-points, spin-polarised): 53 s on 16 vCPUs (Intel Xeon).", "HSE06 DFPT permittivity and Born charges with their ground state (14 atoms, 48 k-points, further k-points of its own for the field's response, spin-polarised): 8.9 min on 32 vCPUs (Intel Xeon).", "Together these used 5.0 vCPU-hours."]}}